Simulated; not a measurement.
{"formula": "ThRu4P12", "space_group": "Im-3", "property": "phonon spectrum", "method": {"name": "harmonic phonons by finite displacements in r²SCAN", "program": "The DFT code for the forces and phonopy 4.13 for the interpolation, with our own scripts for the force constants and sums", "known_error": "In our tests of r²SCAN on insulators without moments, the highest optical frequency at Γ, without any longitudinal shift, was typically 1.3% from the measured one (91 crystals) and the entropy at 298 K 1.2% (62), with nine in ten within about 6 and 4%, but one soft polar mode was 30% too low."}, "notes": ["The force constants are from frozen waves at 3 distinct wavevectors, on a superlattice that is at least 13 Å across.", "The sums over the modes are given whether or not the crystal survives to each temperature, and leave out anharmonicity and thermal expansion.", "An instability between the calculated wavevectors could be missed, as could a weak one to a uniform strain.", "The Debye temperature is that of a Debye spectrum with the same mean frequency, and can lie far from the usual one, which rests on the sound waves.", "The dispersion's lines are in the reciprocal axes of the conventional cell, and run from Γ up to the wave that doubles the primitive cell. A point with * is interpolated, which is least sure for the lowest branches, and can make a real mode imaginary. Without the LO–TO splitting, its longitudinal modes may be too low at ζ = 0, and any interpolated point is less sure.", "The vibrations are calculated without spin–orbit coupling, which can shift them with such heavy atoms."], "caution": "Some of these results are doubtful; see the notes after them.", "values": {"has_imaginary_modes": false, "highest_frequency_cm-1": 480, "optical_frequencies_at_gamma_cm-1": [67, 67, 67, 181, 208, 208, 208, 212, 212, 224, 224, 224, 255, 255, 255, 255, 255, 255, 293, 293, 293, 306, 306, 306, 343, 343, 346, 346, 346, 365, 365, 365, 369, 375, 390, 390, 391, 391, 391, 404, 404, 404, 407, 407, 408, 427, 427, 427], "frequencies_at_zone_boundary_cm-1": {"N": [57, 66, 76, 135, 135, 140, 143, 179, 185, 196, 202, 209, 213, 216, 228, 250, 250, 255, 263, 273, 279, 283, 284, 285, 317, 319, 323, 348, 351, 354, 355, 363, 364, 367, 369, 370, 378, 381, 382, 387, 387, 389, 390, 392, 392, 397, 402, 415, 422, 442, 445], "H": [65, 65, 65, 148, 148, 148, 166, 166, 166, 222, 222, 222, 230, 230, 230, 243, 243, 243, 247, 250, 250, 298, 298, 298, 325, 325, 325, 352, 352, 352, 361, 361, 362, 362, 362, 378, 378, 378, 386, 386, 386, 389, 389, 391, 391, 391, 391, 402, 402, 402, 480]}, "dispersion_cm-1": {"(ζ, 0, 0)": {"ζ = 0": [0, 0, 0, 67, 67, 67, 181, 208, 208, 208, 212, 212, 224, 224, 224, 255, 255, 255, 255, 255, 255, 293, 293, 293, 306, 306, 306, 343, 343, 346, 346, 346, 365, 365, 365, 369, 375, 390, 390, 391, 391, 391, 404, 404, 404, 407, 407, 408, 427, 427, 427], "ζ = 1/2*": [56, 59, 73, 105, 106, 159, 163, 178, 184, 189, 209, 216, 218, 220, 232, 244, 246, 258, 258, 265, 280, 283, 287, 290, 315, 317, 321, 349, 350, 352, 354, 355, 364, 367, 368, 374, 379, 380, 383, 385, 386, 390, 391, 394, 394, 401, 407, 411, 415, 420, 459], "ζ = 1": [65, 65, 65, 148, 148, 148, 166, 166, 166, 222, 222, 222, 230, 230, 230, 243, 243, 243, 247, 250, 250, 298, 298, 298, 325, 325, 325, 352, 352, 352, 361, 361, 362, 362, 362, 378, 378, 378, 386, 386, 386, 389, 389, 391, 391, 391, 391, 402, 402, 402, 480]}, "(ζ, ζ, 0)": {"ζ = 0": [0, 0, 0, 67, 67, 67, 181, 208, 208, 208, 212, 212, 224, 224, 224, 255, 255, 255, 255, 255, 255, 293, 293, 293, 306, 306, 306, 343, 343, 346, 346, 346, 365, 365, 365, 369, 375, 390, 390, 391, 391, 391, 404, 404, 404, 407, 407, 408, 427, 427, 427], "ζ = 1/4*": [52, 55, 67, 84, 85, 120, 171, 190, 193, 200, 206, 210, 218, 224, 227, 249, 250, 257, 264, 266, 269, 286, 286, 290, 311, 314, 316, 342, 348, 349, 354, 357, 358, 366, 366, 375, 378, 382, 385, 388, 389, 391, 395, 398, 399, 404, 406, 411, 425, 435, 437], "ζ = 1/2": [57, 66, 76, 135, 135, 140, 143, 179, 185, 196, 202, 209, 213, 216, 228, 250, 250, 255, 263, 273, 279, 283, 284, 285, 317, 319, 323, 348, 351, 354, 355, 363, 364, 367, 369, 370, 378, 381, 382, 387, 387, 389, 390, 392, 392, 397, 402, 415, 422, 442, 445]}, "(ζ, ζ, ζ)": {"ζ = 0": [0, 0, 0, 67, 67, 67, 181, 208, 208, 208, 212, 212, 224, 224, 224, 255, 255, 255, 255, 255, 255, 293, 293, 293, 306, 306, 306, 343, 343, 346, 346, 346, 365, 365, 365, 369, 375, 390, 390, 391, 391, 391, 404, 404, 404, 407, 407, 408, 427, 427, 427], "ζ = 1/2*": [69, 69, 69, 152, 152, 154, 154, 154, 178, 178, 178, 210, 230, 230, 230, 253, 253, 253, 271, 271, 271, 282, 282, 282, 322, 322, 322, 350, 350, 350, 365, 365, 365, 365, 365, 372, 372, 372, 386, 389, 389, 389, 392, 392, 392, 395, 395, 433, 434, 434, 434], "ζ = 1": [65, 65, 65, 148, 148, 148, 166, 166, 166, 222, 222, 222, 230, 230, 230, 243, 243, 243, 247, 250, 250, 298, 298, 298, 325, 325, 325, 352, 352, 352, 361, 361, 362, 362, 362, 378, 378, 378, 386, 386, 386, 389, 389, 391, 391, 391, 391, 402, 402, 402, 480]}}, "density_of_states": {"bin_width_cm-1": 25, "percent_of_modes": [0, 0, 6, 1, 1, 3, 4, 4, 7, 7, 7, 7, 6, 3, 15, 19, 6, 3, 1, 0]}, "mean_frequency_cm-1": 294, "mean_frequency_by_element_cm-1": {"Th": 70, "Ru": 227, "P": 334}, "debye_temperature_of_the_mean_frequency_K": 563, "widest_gap_cm-1": 16, "branch_groups": [{"branches": 24, "range_cm-1": [0, 298], "kinetic_energy_percent": {"P": 46, "Ru": 42, "Th": 12}}, {"branches": 3, "range_cm-1": [306, 325], "kinetic_energy_percent": {"P": 84, "Ru": 16}}, {"branches": 24, "range_cm-1": [341, 480], "kinetic_energy_percent": {"P": 94}}], "zero_point_energy_meV_per_atom": 54.6, "vibrational_free_energy_meV_per_atom": {"50 K": 54, "100 K": 53, "200 K": 44, "298 K": 27, "600 K": -66, "1000 K": -245}, "vibrational_entropy_J_per_K_mol_atoms": {"50 K": 1.1, "100 K": 4.4, "200 K": 13.2, "298 K": 20.8, "600 K": 36.6, "1000 K": 49.0}, "isochoric_heat_capacity_J_per_K_mol_atoms": {"50 K": 2.3, "100 K": 8.0, "200 K": 17.2, "298 K": 20.9, "600 K": 23.8, "1000 K": 24.5}, "isochoric_specific_heat_at_298_K_J_per_g_K": 0.352, "mean_on_site_force_constant_N_per_m": {"Th": 86, "Ru": 340, "P": 215}, "rms_displacement_along_one_axis_at_298_K_Å": {"Th": 0.086, "Ru": 0.047, "P": 0.059}, "rms_displacement_along_one_axis_at_0_K_Å": {"Th": 0.033, "Ru": 0.029, "P": 0.042}}, "structure": {"cell": {"a": 8.074}, "sites": [["Th", "2a", 0, 0, 0], ["Ru", "8c", 0.25, 0.25, 0.25], ["P", "24g", 0, 0.144, 0.3557]], "relaxed_in": "r²SCAN", "starting_structure": "a calculated one from the Materials Project"}, "ground_state": {"method": "r²SCAN", "program": "dft", "energy_above_hull_meV_per_atom": 0, "magnetic_order": "none"}, "notes_on_the_results": {"notes": ["With so small a gap the electrons are smeared by 0.15 eV, as a metal's are, which can put some of them across it.", "The band gap in r²SCAN is too small for Born charges, so the LO–TO splitting is left out near Γ, and the top of each band of modes may be too low. So may the highest frequency, and any gap between the bands may be too wide or not be real.", "The zone's boundary is listed only where a wave doubles the cell. The softest mode there has 96% of its kinetic energy on Th, and moves the atoms mostly across the wavevector. Th moves furthest.", "The remaining notes are on the crystal's structure and ground state.", "In r²SCAN, a gap as narrow as this crystal's is often half the real one, or less."]}, "run_times": {"this_property": ["r²SCAN single point (17 atoms, 6×6×6 k-mesh): 14 s on 4 vCPUs (AMD EPYC).", "r²SCAN single point, 24 runs: from 21 s (17 atoms, 6×6×6 k-mesh) to 62 s (34 atoms, 108 k-points) on 16 vCPUs (AMD EPYC), summing to 18 min.", "phonopy, phonon spectrum and thermal properties from given force constants (17 atoms): 2 s on 4 vCPUs (AMD EPYC).", "phonopy, phonon density of states from given force constants (17 atoms): 2 s on 4 vCPUs (AMD EPYC).", "phonopy, phonon dispersion from given force constants (17 atoms): 2 s on 4 vCPUs (AMD EPYC).", "Together these used 4.8 vCPU-hours."]}}